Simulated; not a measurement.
{"formula": "Ca4Nb2O9", "space_group": "P2_1/c", "property": "point defect", "of": {"defect": "O vacancy", "site": ["O", "4e", 0.1466, 0.6665, 0.6001]}, "method": {"name": "r²SCAN supercell at one k-point, searched from several starting structures in PBEsol, corrected for its size, and set against HSE06's band edges", "program": "VASP 6.6.1, with our DFT code for the band edges and the permittivity, and pydefect 0.10.1 for the correction", "known_error": "Seven anion vacancies' levels were 0.6 eV from measured ones on average; formation energies were 0.5 eV off for Schottky and Frenkel pairs, nearly all in halides, and a like calculation of neutral oxygen vacancies was 0.8 eV off."}, "notes": ["In such a compound of Nb, HSE06's gap may be too wide as well as too narrow, and the levels' depths err with it. The edges' error also passes into the formation energies of charged states, and of those with a shallow or localised carrier.", "The remaining notes are on the crystal's structure and ground state.", "A crystal with this formula and space group has been made, but this one began from another, predicted structure, and needn't have the same arrangement of atoms.", "In a wide-gap oxide of Ti, V, Nb, Ta, Mo or W, the gap in r²SCAN is typically 0 to 15% below the measured edge of absorption, by our tests."], "caution": "Some of these results are doubtful; see the notes after them.", "structure": {"cell": {"a": 7.925, "b": 5.793, "c": 18.387, "beta": 114.97}, "sites": [["Ca", "4e", 0.0777, 0.0687, 0.8338], ["Ca", "4e", 0.1596, 0.005, 0.6656], ["Ca", "4e", 0.2581, 0.5549, 0.0106], ["Ca", "4e", 0.4111, 0.0519, 0.1636], ["Nb", "2a", 0, 0, 0], ["Nb", "2b", 0.5, 0, 0], ["Nb", "4e", 0.3196, 0.517, 0.8308], ["O", "4e", 0.1066, 0.2122, 0.5549], ["O", "4e", 0.1531, 0.0483, 0.3804], ["O", "4e", 0.1466, 0.6665, 0.6001], ["O", "4e", 0.1834, 0.1751, 0.2421], ["O", "4e", 0.207, 0.7058, 0.2793], ["O", "4e", 0.2226, 0.5375, 0.4683], ["O", "4e", 0.4602, 0.1962, 0.9048], ["O", "4e", 0.4679, 0.0444, 0.6969], ["O", "4e", 0.4904, 0.7167, 0.9363]], "relaxed_in": "r²SCAN", "starting_structure": "a calculated one from the Materials Project"}, "values": {"host_band_gap_eV": 4.6, "stable_charges": [2, 1, 0], "further_charges_may_be_stable": true, "transition_levels": [{"charges": "+2/+1", "above_valence_band_eV": 3.79, "below_conduction_band_eV": 0.81, "kind": "electron localised at the defect"}, {"charges": "+1/0", "above_valence_band_eV": null, "below_conduction_band_eV": null}], "formation_energy_with_fermi_level_at_valence_band_top_eV": {"+2": -6.14, "+1": -2.35, "0": null}, "formation_energy_with_fermi_level_in_mid_gap_eV": -1.53, "growth_for_these_energies": {"favours_the_defect": "most", "chemical_potentials_from_elements_at_0_K_eV": {"O": -4.31}, "in_equilibrium_with": ["solid CaO from the Materials Project", "solid CaNb₂O₄ from the Materials Project"]}, "opposite_growth": {"chemical_potentials_from_elements_at_0_K_eV": {"O": -1.1}, "in_equilibrium_with": ["O₂ gas at 1000 K and 1 bar"], "adds_to_formation_energy_eV": 3.21}, "unpaired_electrons": {"+2": 0, "+1": 1}, "capture_of_a_carrier": {"charge_before": 1, "captures": "hole", "zero_phonon_line_eV": 3.79, "relaxation_energy_eV": 0.96, "mean_phonon_energy_meV": 78, "huang_rhys_factor": 12.2, "classical_barrier_to_nonradiative_capture_eV": 2.1, "emission_peak_if_radiative_eV": 2.83, "emission_width_at_300_K_eV": 0.68}}, "ground_state": {"method": "r²SCAN", "program": "our DFT code", "energy_above_hull_meV_per_atom": 15, "magnetic_order": "none"}, "notes_on_the_results": {"notes": ["By its imaginary polar vibration the perfect crystal would distort at 0 K, and these numbers are for the undistorted form.", "Charges from +2 to 0 were calculated, in a supercell of 120 atoms whose images lie 9.8 Å apart. There, at one mean-value k-point, away from Γ, VASP relaxed seven defect structures with PBEsol, and then, with r²SCAN, the best at each charge that the defect held. A relaxation stops, often at its first step in the second functional, once it is predicted to gain under 4 meV more in the first or 8 meV in the second, and that gain is counted. One that runs out of steps may have up to 50 meV left. The size correction (after Kumagai and Oba) uses a static permittivity taken as 28 to over 200 by axis. In our DFT code's perturbation theory with r²SCAN a polar vibration is imaginary, at 110i cm⁻¹, so the crystal has no static permittivity of its own, and that vibration is taken as real and very soft. Of three sites it is on the one that is lowest at a charge of +2, by 0.37 and 0.65 eV in PBEsol. Its other charges were started only there, and on another site its levels may differ. Of the nine sites that O has, only three were calculated.", "Aligned by the mean electrostatic potential, HSE06's valence-band top lies 0.73 eV below r²SCAN's, and its conduction-band bottom 0.35 eV above r²SCAN's, whose gap is 3.52 eV with the supercell's settings. Unless it is said below, a deep level stays put while those edges move, so its depth changes by that edge's shift.", "At the level (+2/+1) the electron is localised on a single Nb (one with 5 O neighbours). Its energy is taken from the orbital that it fills, in the distorted cell with that orbital empty, since r²SCAN would spread it out, and moves with the conduction-band bottom from r²SCAN to HSE06. The level (+1/0) isn't given: a further electron may well be held like the one before it, but this method can't show how deeply. It isn't known whether the defect can turn negative.", "At a charge of +2, its nearest Nb (at first 1.96 Å away) moves about 0.15 Å outwards, and its 2 nearest Ca (at first 2.29 Å away) move by 0.1 to 0.3 Å outwards. At a charge of +1 the defect has the localised electron. 68% of its orbital is on one Nb, with 7% on another Nb and 7% on one O nearby. The first Nb's 5 bonds to O, of 1.87 to 2.16 Å, lengthen by between 0.01 and 0.13 Å.", "At a charge of +1 the defect can capture a hole from the valence-band top, which frees 3.79 eV. The atoms then move, by 1.7 amu^½ Å in mass-weighted distance, and give 0.96 eV to phonons, so the emission peaks at 2.83 eV. Of that relaxation, 0.30 eV is the correction for the cell's size, mostly for the ions' polarisation beyond it. The motion and its forces are only those within the cell. By the forces that set off that motion, the phonons' mean energy is 78 meV, and so the Huang–Rhys factor is 12. That makes the band 0.64 eV wide at half its height in the cold, and 0.68 eV at 300 K. The two states' parabolas cross 2.1 eV up, which is the classical barrier to capture without light. Any error in HSE06's gap passes into these energies. Stiff modes rule the phonons' mean energy, so the Huang–Rhys factor is a lower bound. In our tests in GaN, this method's emission peaks were 0.15 to 0.9 eV too low.", "Whether the perfect crystal traps an electron as deeply isn't known.", "These numbers aren't settled, and are only for information. With the Fermi level at the valence-band top, the formation energy came out at 2.25 eV or less at a charge of 0. A bound isn't a run's energy, but that of the next charge with a weakly bound carrier added.", "O₂ is taken as no richer than at 1000 K and 1 bar, and all else is at 0 K. With the Fermi level less than 3.07 eV above the valence-band top its energy is below zero, so it would form until it had pushed the Fermi level back.", "The remaining notes are on the crystal's structure and ground state.", "The crystal lies 15 meV per atom above another structure of this formula, one from the Materials Project in space group P2_1/c too but with its atoms arranged differently."]}, "run_times": {"this_property": ["Our DFT code, r²SCAN single point (60 atoms, 12 k-points): 8 s on 16 vCPUs (AMD EPYC).", "Our DFT code, HSE06 single point with band energies (60 atoms, 8 k-points, bands at 2 k-points): 4.0 min on 32 vCPUs (Intel Xeon).", "Our DFT code, r²SCAN single point with band energies (60 atoms, 30 k-points, bands at 4 k-points): 12 s on 16 vCPUs (AMD EPYC).", "Our DFT code, r²SCAN DFPT Γ-point phonons, permittivity and Born charges with their ground state (60 atoms, 12 k-points, further k-points of its own for the field's response): 3.3 min on 16 vCPUs (AMD EPYC).", "pydefect, finite-size charge corrections, 9 runs: 3 to 13 s each on 4 vCPUs, summing to 44 s.", "Its runs, timed or not, include those on the perfect crystal, and any on an element, but not those behind its hull of competing phases."]}}